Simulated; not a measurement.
{"formula": "Mg2CuGa2", "space_group": "C2/m", "property": "relaxed structure and formation energy", "method": {"name": "r²SCAN", "program": "dft", "known_error": "On alloys and other crystals with few anions or none in our tests, it missed measured formation enthalpies by 0.05 eV per atom and volumes by 1.5% on average. Its competing phases and elements may have used any of our builds. Put on one zero, their energies agreed within 0.13 meV per atom in nine of ten, but about one magnetic run in fifty ended in another state."}, "notes": ["A learned potential took the relaxation's first steps, and DFT finished it. No distortion of lower symmetry was looked for, except any that an order of spins or orbitals brings, so the crystal may be unstable against one.", "The hull is built from a list of measured and predicted phases of these elements, in the same method. Most of those were relaxed by a learned potential and then loosely by DFT, which in a few left the potential's cell as it was.", "In our tests the cohesive energies of 22 transition metals missed by 0.4 eV per atom on average, and a compound carries its elements' errors in proportion.", "The states at the Fermi level are averaged over about 0.1 eV.", "A label such as Mg1 counts that element's sites, in the structure's order.", "The formation energy is relative to hcp Mg, fcc Cu and α-Ga.", "Our list of phases has no other structure of this formula, so none was compared."], "structure": {"cell": {"a": 9.713, "b": 4.171, "c": 9.633, "beta": 116.02}, "sites": [["Mg", "4i", 0.0065, 0, 0.3304], ["Mg", "4i", 0.1832, 0, 0.1047], ["Cu", "4i", 0.2801, 0, 0.6574], ["Ga", "4i", 0.3514, 0, 0.4329], ["Ga", "4i", 0.4737, 0, 0.1173]], "relaxed_in": "r²SCAN", "before_relaxation": {"source": "a calculated one from the Alexandria database", "space_group": "C2/m", "cell": {"a": 9.834, "b": 4.142, "c": 9.837, "beta": 115.39}, "sites": [["Mg", "4i", 0.0009, 0, 0.3273], ["Mg", "4i", 0.184, 0, 0.1104], ["Cu", "4i", 0.2863, 0, 0.6664], ["Ga", "4i", 0.3511, 0, 0.4396], ["Ga", "4i", 0.4668, 0, 0.1133]]}}, "values": {"formation_energy_eV_per_atom": -0.165, "energy_above_hull_meV_per_atom": 39, "cohesive_energy_eV_per_atom": 2.76, "band_gap_eV": 0.0, "states_at_fermi_level_per_eV_per_atom": 0.33, "unenhanced_sommerfeld_coefficient_mJ_per_K2_per_mol_of_atoms": 0.79, "density_g_per_cm3": 4.77, "volume_Å3_per_atom": 17.53, "magnetic_order": "none", "dimensions_of_bonding": 3, "is_polar": false, "nearest_neighbours_Å": {"Cu–Ga": 2.4, "Mg–Ga": 2.77, "Mg–Cu": 2.84}, "neighbours": {"Mg1": "4 Cu (1 at 2.84, 2 at 2.91 and 1 at 3.10 Å), 7 Ga at 2.84 to 3.05 Å and 2 Mg at 3.31 and 3.33 Å", "Mg2": "6 Ga at 2.77 to 2.95 Å, 2 Cu at 3.00 Å and 6 Mg at 3.23 to 3.60 Å", "Cu": "4 Ga (2 at 2.40, 1 at 2.42 and 1 at 2.54 Å) and 6 Mg at 2.84 to 3.10 Å", "Ga1": "3 Cu (2 at 2.40 and 1 at 2.54 Å), 1 Ga at 2.59 Å and 6 Mg at 2.85 to 3.05 Å", "Ga2": "1 Cu at 2.42 Å, 1 Ga at 2.53 Å and 7 Mg at 2.77 to 2.95 Å"}, "shortest_distances_of_other_pairs_Å": {"Cu–Cu": 3.51}, "lowest_mixture_of_other_formulas": [{"formula": "MgCuGa", "space_group": "Cmcm", "share_of_atoms": 0.6, "formation_energy_eV_per_atom": -0.224, "structure_is_from": "our own calculations"}, {"formula": "MgGa", "space_group": "Cmcm", "share_of_atoms": 0.4, "formation_energy_eV_per_atom": -0.173, "structure_is_by_analogy": true}], "energy_above_that_mixture_meV_per_atom": 39}, "notes_on_the_results": {"notes": ["The relaxed crystal is itself among the listed phases, one from Alexandria.", "No moments survive from a start with parallel spins."]}, "run_times": {"relaxation_and_ground_state": ["The learned potential PET-MAD, first guess at the structure, which DFT may not use (10 atoms): 11 s on 4 vCPUs (AMD EPYC).", "r²SCAN single point, 2 runs (10 atoms): 14 s (200 k-points, light settings) and 15 s (64 k-points, spin-polarised) on 4 vCPUs (AMD EPYC).", "r²SCAN single point, 2 runs (10 atoms): 8 s (200 k-points, spin-polarised, light settings) and 11 s (540 k-points) on 16 vCPUs (AMD EPYC).", "r²SCAN relaxation, 2 runs (10 atoms): 15 s (240 k-points, 7 steps) and 17 s (540 k-points, 4 steps) on 16 vCPUs.", "r²SCAN single point with band energies (10 atoms, 288 k-points, bands at 346 k-points): 13 s on 16 vCPUs (AMD EPYC).", "Together these used 20 vCPU-minutes."]}}